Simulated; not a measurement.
{"formula": "Ba2Pd4Al3", "space_group": "Cmce", "property": "electric field gradients and quadrupole couplings", "method": {"name": "r²SCAN", "program": "our DFT code", "known_error": "In our tests on 74 crystals, 83 quadrupole couplings of various elements lay typically 10% from the measured ones, and within 25% four times in five, though small ones can be far off."}, "notes": ["The gradients are for atoms at rest. Vzz is the tensor's principal value of largest size. A coupling is the size of eQVzz/h, for the isotope's tabulated quadrupole moment Q (Stone, IAEA, INDC(NDS)-0833, 2021). A site's number counts its element's sites in the structure's order."], "caution": "Some of these results are doubtful; see the notes after them.", "values": {"sites": {"Ba": {"Vzz_1e21_V_per_m2": -10.3, "asymmetry": 0.51, "isotope": "137Ba", "quadrupole_coupling_size_MHz": 58.7, "highest_NQR_line_MHz": 30.6}, "Pd1": {"Vzz_1e21_V_per_m2": 12.6, "asymmetry": 0.11, "isotope": "105Pd", "quadrupole_coupling_size_MHz": 201, "highest_NQR_line_MHz": 60.1}, "Pd2": {"Vzz_1e21_V_per_m2": -4.89, "asymmetry": 0.77, "isotope": "105Pd", "quadrupole_coupling_size_MHz": 78.1, "highest_NQR_line_MHz": 21.4}, "Al1": {"Vzz_1e21_V_per_m2": 3.12, "asymmetry": 0.82, "Vzz_axis": "at 84° to its shortest bond (to Pd)", "isotope": "27Al", "quadrupole_coupling_size_MHz": 11.1, "highest_NQR_line_MHz": 3.01}, "Al2": {"Vzz_1e21_V_per_m2": 0.96, "asymmetry": 1.0, "isotope": "27Al", "quadrupole_coupling_size_MHz": 3.4, "highest_NQR_line_MHz": 0.9}}}, "structure": {"cell": {"a": 5.814, "b": 17.03, "c": 7.595}, "sites": [["Ba", "8f", 0, 0.1065, 0.4102], ["Pd", "8e", 0.25, 0.4304, 0.25], ["Pd", "8f", 0, 0.194, 0.0161], ["Al", "4a", 0, 0, 0], ["Al", "8e", 0.25, 0.2756, 0.25]], "relaxed_in": "r²SCAN", "starting_structure": "a guess, made by putting other elements into a known structure and scaling its cell"}, "ground_state": {"method": "r²SCAN", "program": "our DFT code", "energy_above_hull_meV_per_atom": 142, "magnetic_order": "none"}, "notes_on_the_results": {"notes": ["By Löwdin's projections, Al1's p orbital along the axis of Vzz holds 0.59 electrons, and the two across it 0.75 each on average; Al2's p orbital along the axis of Vzz holds 0.67 electrons, and the two across it 0.71 each on average. These counts move charge from anions to cations, so they compare only between sites with like neighbours, and to about 0.03 electron. In our tests an imbalance of under 0.2 electron followed the gradient poorly.", "The gradient at Pd1 and Pd2 is what is left of large parts that cancel. In our repeats of gradients over 0.3 × 10²¹ V/m² that passed our other checks, our DFT code's and VASP's sizes differed by over a quarter at 3 of 36 sites of Pd and 12 of 55 of Pt.", "At Ba, Pd1 and Pd2, a coarser mesh of k-points may change the gradient by up to a quarter, or by 0.04 × 10²¹ V/m² where it is small.", "Where the asymmetry is near 1, Vzz's sign and axis say little."]}, "run_times": {"this_property": ["Our DFT code, r²SCAN single point with electric field gradients, 2 runs (18 atoms): 18 s (240 k-points) and 38 s (540 k-points) on 16 vCPUs (Intel Xeon).", "Our DFT code, r²SCAN single point (18 atoms, 240 k-points): 26 s on 16 vCPUs (Intel Xeon).", "Together these used 22 vCPU-minutes."]}}